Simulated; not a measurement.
{"formula": "Nb3Sb3O13", "space_group": "Cm", "property": "Mössbauer parameters", "of": {"nucleus": "121Sb"}, "method": {"name": "r²SCAN", "program": "dft", "known_error": "In our tests its isomer shifts missed 16 measured ones by 0.5 mm/s on average, and its quadrupole couplings missed 83 measured ones of various elements, three of them Sb's, by 10% in the median."}, "notes": ["The parameters are for atoms at rest. Velocities are for the γ ray of 37.13 keV. The coupling is eQVzz, for the ground level's tabulated quadrupole moment Q of −543 mb (Stone, IAEA, INDC(NDS)-0833, 2021). A site's number counts its element's sites in the structure's order.", "The isomer shift is against InSb, from the density at the nucleus by a straight line that is fitted to the measured shifts of 16 sites. In our tests that line put InSb itself at +0.47 mm/s, and not at zero. How well it ranks similar crystals hasn't been tested.", "Spin–orbit coupling is left out, which can move the gradients at and beside Sb. In our tests it moved some heavy elements' by next to nothing, and Bi's in Bi₂Se₃ by over half.", "The remaining notes are on the crystal's structure and ground state.", "In a wide-gap oxide of Ti, V, Nb, Ta, Mo or W, the gap in r²SCAN is typically 0 to 15% below the measured edge of absorption, by our tests."], "structure": {"cell": {"a": 13.012, "b": 7.399, "c": 7.472, "beta": 124.83}, "sites": [["Nb", "2a", 0, 0, 0], ["Nb", "4b", 0.2497, 0.2487, 0.5287], ["Sb", "2a", 1.0031, 0, 0.5086], ["Sb", "4b", 0.2533, 0.2625, 0.0884], ["O", "2a", 0.0632, 0, 0.8129], ["O", "2a", 0.3035, 0, 0.5558], ["O", "2a", 0.6778, 0, 0.9969], ["O", "2a", 0.7027, 0, 0.4576], ["O", "2a", 0.9487, 0, 0.1988], ["O", "4b", 0.1228, 0.1908, 0.565], ["O", "4b", 0.1414, 0.1891, 0.1838], ["O", "4b", 0.3707, 0.3137, 0.416], ["O", "4b", 0.3815, 0.3154, 0.8192]], "relaxed_in": "r²SCAN", "starting_structure": "a calculated one from the Materials Project"}, "values": {"sites": {"Sb1": {"isomer_shift_mm_per_s": 8.69, "quadrupole_coupling_mm_per_s": -1.14, "Vzz_1e21_V_per_m2": 2.6, "asymmetry": 0.31, "Vzz_axis": "along b"}, "Sb2": {"isomer_shift_mm_per_s": -4.25, "quadrupole_coupling_mm_per_s": 17.03, "Vzz_1e21_V_per_m2": -38.8, "asymmetry": 0.46, "Vzz_axis": "at 45° to its shortest bond (to O)"}}, "mean_isomer_shift_mm_per_s": 0.06}, "ground_state": {"method": "r²SCAN", "program": "dft", "energy_above_hull_meV_per_atom": 30, "magnetic_order": "none"}, "notes_on_the_results": {"notes": ["By Löwdin's projections, Sb1's valence shell holds 0.96 s and 1.73 p electrons, of which the p orbital along the axis of Vzz holds 0.57 electrons, and the two across it 0.58 each on average; Sb2's valence shell holds 1.71 s and 1.80 p electrons, of which the p orbital along the axis of Vzz holds 0.82 electrons, and the two across it 0.49 each on average. These counts move charge from anions to cations, so they compare only between sites with like neighbours, and to about 0.03 electron. In our tests such counts followed large changes of a gradient, but not always those of about 10%. In a few test crystals an s electron was worth about −19 mm/s of shift, and a p electron +1."]}, "run_times": {"this_property": ["r²SCAN single point with electric field gradients (19 atoms, 5×5×5 k-mesh): 11 s on 16 vCPUs (AMD EPYC).", "r²SCAN single point (19 atoms, 5×5×5 k-mesh): 17 s on 16 vCPUs (AMD EPYC).", "Together these used 7.5 vCPU-minutes."]}}